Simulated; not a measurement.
{"formula": "MgCr2O7", "space_group": "P2_1", "property": "orbital make-up of the electronic states", "method": {"name": "r²SCAN, with Löwdin's projections of the states", "program": "our DFT code", "known_error": "In our tests on 61 crystals, our DFT code and VASP agreed within 0.05 eV on a centre and 1 point on a share nine times in ten, but another choice of orbitals often changes a share by 10 to 60% of itself, and typically moves a centre by 0.1 eV, or by 0.3 for an early metal's d and 0.7 for a metal's p."}, "notes": ["Our DFT code projects the states on free atoms' orbitals, made orthogonal by Löwdin's method, and our own script averages over energy, so counts and shares are approximate.", "A shell's centre is the mean energy of the middle 80% of its filled states, over all its element's atoms, and its marks are the means around their 10% and 90% points. Its count includes its share of the bonds, so a formally empty shell has one too.", "What a shell has below the lowest energy that is counted, as in the 2s bands of N, O and F, is left out, so its count can be short.", "Energies are from the valence-band top, and states are counted down to −12 eV. A shell may have gaps between its marks, so its centre is a mean and needn't be a level. Weight in a distant band can pull a mark far out, and the centre too.", "The shares of the highest filled and the lowest empty state are means over any states that are degenerate with them. Those within 0.3 eV can differ, since a flatter band nearby can outweigh that state.", "The rest of the states lies in shells that aren't named, such as most elements' outer s, or in no orbital, as between the atoms. Most metals' empty p shells aren't projected on, so their neighbours' counts and shares take in part of that weight.", "The remaining notes are on the crystal's structure and ground state.", "In a chromate or an alkali metal's vanadate, the gap in r²SCAN can be too wide, as four were by 15 to 23% in our tests."], "caution": "The crystal's structure or ground state is in some doubt; see the notes after the results.", "values": {"filled_shells": {"Cr 3d": {"electrons_per_atom": 3.9, "centre_eV": -3.75, "lower_mark_eV": -4.8, "upper_mark_eV": -2.4}, "O 2p": {"electrons_per_atom": 4.7, "centre_eV": -2.24, "lower_mark_eV": -4.4, "upper_mark_eV": -0.4}}, "shares_within_0.3_eV_of_the_valence_band_top_percent": {"O 2p": 98, "Cr 3d": 1, "the rest": 1}, "shares_within_0.3_eV_of_the_conduction_band_bottom_percent": {"Cr 3d": 56, "O 2p": 38, "the rest": 6}, "shares_of_the_highest_filled_state_percent": {"O 2p": 98, "Cr 3d": 1, "the rest": 1}, "shares_of_the_lowest_empty_state_percent": {"Cr 3d": 58, "O 2p": 36, "the rest": 6}}, "structure": {"cell": {"a": 6.669, "b": 6.744, "c": 6.56, "beta": 103.74}, "sites": [["Mg", "2a", 0.03, 0, 0.1471], ["Cr", "2a", 0.0828, 0.5017, 0.348], ["Cr", "2a", 0.4384, 0.5817, 0.7591], ["O", "2a", 0.0316, 0.6904, 0.1894], ["O", "2a", 0.0477, 0.3064, 0.1996], ["O", "2a", 0.0592, -0.0009, 0.4865], ["O", "2a", 0.2784, 0.498, 0.8899], ["O", "2a", 0.3334, 0.5097, 0.4933], ["O", "2a", 0.3317, 0.9881, 0.1596], ["O", "2a", 0.4433, 0.8135, 0.7668]], "relaxed_in": "r²SCAN", "starting_structure": "a calculated one from the Alexandria database"}, "ground_state": {"method": "r²SCAN", "program": "our DFT code", "energy_above_hull_meV_per_atom": 54, "magnetic_order": "none"}, "notes_on_the_results": {"notes": ["The remaining notes are on the crystal's structure and ground state.", "The crystal's relaxation moved far from the starting structure.", "The crystal lies 54 meV per atom above another structure of this formula, one from our own calculations in space group R-3."]}, "run_times": {"this_property": ["Our DFT code, r²SCAN single point with density of states (20 atoms, 4×4×4 k-mesh, 9×9×9 k-mesh for the density of states): 68 s on 16 vCPUs (AMD EPYC)."]}}